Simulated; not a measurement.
{"formula": "YAl3N4", "space_group": "Cm", "property": "point defect", "of": {"defect": "N vacancy", "site": ["N", "2a", 0.5733, 0, 0.2668]}, "method": {"name": "DD-RSH-CAM supercell at one k-point, with the atoms relaxed from where r²SCAN left them after a search in PBEsol, and corrected for its size, with r²SCAN's changes of energy in a larger supercell of 144 atoms", "program": "VASP 6.6.1, with our DFT code for the band gap and the permittivities, and pydefect 0.10.1 for the correction", "known_error": "Seven anion vacancies' levels were 0.2 eV from measured ones on average; those tests had no larger supercell and no relaxation in the hybrid."}, "notes": ["An element's sites are numbered in the order in which the structure lists them.", "The remaining notes are on the crystal's structure and ground state.", "The gap in r²SCAN is typically 20 to 30% too narrow, by our tests."], "caution": "Some of these results are doubtful; see the notes after them.", "values": {"host_band_gap_eV": 4.3, "stable_charges": [3, 2, 1, 0, -1], "further_charges_may_be_stable": true, "transition_levels": [{"charges": "+3/+2", "above_valence_band_eV": 0.94, "below_conduction_band_eV": 3.36}, {"charges": "+2/+1", "above_valence_band_eV": 1.87, "below_conduction_band_eV": 2.43}, {"charges": "+1/0", "above_valence_band_eV": 3.08, "below_conduction_band_eV": 1.22}, {"charges": "0/-1", "above_valence_band_eV": 3.73, "below_conduction_band_eV": 0.57}], "capture_of_a_carrier": {"charge_before": 2, "captures": "electron", "zero_phonon_line_eV": 2.43, "relaxation_energy_eV": 0.8, "mean_phonon_energy_meV": 50, "huang_rhys_factor": 15.9, "classical_barrier_to_nonradiative_capture_eV": 0.82, "emission_peak_if_radiative_eV": 1.63, "emission_width_at_300_K_eV": 0.55}}, "structure": {"cell": {"a": 11.845, "b": 3.27, "c": 5.734, "beta": 118.32}, "sites": [["Y", "2a", 0, 0, 0], ["Al", "2a", 0.236, 0, 0.8851], ["Al", "2a", 0.4981, 0, 0.4855], ["Al", "2a", 0.7509, 0, 0.4139], ["N", "2a", 0.0531, 0, 0.6809], ["N", "2a", 0.3038, 0, 0.2897], ["N", "2a", 0.5733, 0, 0.2668], ["N", "2a", 0.7878, 0, 0.784]], "relaxed_in": "r²SCAN", "starting_structure": "an ordered model of a disordered alloy, made by putting other elements into a structure from the Materials Project or the Crystallography Open Database and relaxing it with the learned potential PET-OMat"}, "ground_state": {"method": "r²SCAN", "program": "our DFT code", "energy_above_hull_meV_per_atom": 276, "magnetic_order": "none"}, "notes_on_the_results": {"notes": ["Charges from +3 to −3 were calculated, in a supercell of 72 atoms whose images lie 9.8 Å apart. There, at one mean-value k-point, away from Γ, VASP relaxed 52 defect structures with PBEsol, and then, with r²SCAN, the best at each charge that the defect held. A relaxation stops, often at its first step in the second functional, once it is predicted to gain under 4 meV more in the first or 8 meV in the second, and that gain is counted. One that runs out of steps may have up to 50 meV left. The size correction (after Kumagai and Oba) uses a static permittivity of 9.6 to 11.5 by axis. Each of three sites of N had its own search through the charges. The numbers here are for the site N3, on which the defect costs least in r²SCAN, to within 0.1 eV, in mid-gap. Of the four sites that N has, only three were calculated.", "VASP then relaxed the perfect cell and seven of the defect's structures in DD-RSH-CAM, on the same lattice. The perfect cell's atoms moved by up to 0.01 Å, which gained 0.05 eV, and the defect's structures were given the same moves beforehand. The valence-band top is the perfect cell's highest level, moved by r²SCAN's step from its k-point to the true top. The gap of 4.30 eV is DD-RSH-CAM's by our DFT code on r²SCAN's structure, plus the 0.05 eV by which relaxing widened it at the cell's k-point. DD-RSH-CAM's share of exact exchange falls from 100% at short range to 20% at long range, which is the inverse of the crystal's electronic permittivity, and is half way between at 0.4 Å.", "With r²SCAN, VASP also relaxed the states that are stable or nearly so in a larger supercell, of 144 atoms whose images lie 12.4 Å apart, and corrected them likewise. That changed their energies by −0.24 eV at +3, −0.12 eV at +2, 0.00 eV at +1, −0.01 eV at 0 and −0.06 eV at −1. DD-RSH-CAM wasn't run in that cell, and its energies at those charges are given the same changes. A still larger cell might move a level by up to as much again, either way.", "As the Fermi level rises through the gap, the defect's charge seems to go from +3 to +2, then +1, then 0, then −1. (+3/+2) lies 0.94 eV above the valence-band top and 3.36 eV below the conduction-band bottom. (+2/+1) lies 1.87 eV above the valence-band top and 2.43 eV below the conduction-band bottom. (+1/0) lies 3.08 eV above the valence-band top and 1.22 eV below the conduction-band bottom. (0/−1) lies 3.73 eV above the valence-band top and 0.57 eV below the conduction-band bottom.", "Counting from the valence-band top, the study from r²SCAN's energies, in HSE06's gap of 3.7 eV, has (+3/+2) at 0.67 eV; (+2/+1) at 1.58 eV; (+1/0) at 2.61 eV; (0/−1) at 3.34 eV. That puts (+3/+2) 3.04 eV, (+2/+1) 2.13 eV, (+1/0) 1.10 eV and (0/−1) 0.37 eV below HSE06's conduction-band bottom.", "At a charge of +3, its 2 nearest Al (at first 1.86 Å away) move by 0.5 to 0.8 Å outwards, and its 2 nearest Y (at first 2.12 Å away) move about 0.2 Å inwards. At a charge of +2, with one unpaired electron and 60% of the atoms' spin on two Y, its 2 nearest Al (at first 1.86 Å away) move by 0.2 to 0.6 Å outwards, and its 2 nearest Y (at first 2.12 Å away) move about 0.15 Å inwards. At a charge of +1, its 2 nearest Al (at first 1.86 Å away) move about 0.1 Å outwards, and its 2 nearest Y (at first 2.12 Å away) move about 0.1 Å inwards. At a charge of 0, with one unpaired electron and 55% of the atoms' spin on two Y, its 2 nearest Al (at first 1.86 Å away) move about 0.05 Å outwards, and its 2 nearest Y (at first 2.12 Å away) move about 0.15 Å inwards. At a charge of −1, its 2 nearest Al (at first 1.86 Å away) move about 0.05 Å outwards, and its 2 nearest Y (at first 2.12 Å away) move about 0.2 Å inwards.", "The defect's own relaxation in DD-RSH-CAM gained 0.03 eV at +3, 0.03 eV at +2, 0.02 eV at +1, 0.01 eV at 0, 0.04 eV at −1, 0.02 eV at −2 and 0.03 eV at −3.", "At a charge of +2 the defect can capture an electron from the conduction-band bottom, which frees 2.43 eV. The atoms then move, by 3.5 amu^½ Å in mass-weighted distance, and give 0.80 eV to phonons, so the emission peaks at 1.63 eV. Of that relaxation, 0.20 eV is the correction for the cell's size, mostly for the ions' polarisation beyond it. The motion and its forces are only those within the cell. By the forces that set off that motion, the phonons' mean energy is 50 meV, and so the Huang–Rhys factor is 16. That makes the band 0.47 eV wide at half its height in the cold, and 0.55 eV at 300 K. The two states' parabolas cross 0.82 eV up, which is the classical barrier to capture without light. Any error in DD-RSH-CAM's gap passes into these energies. Stiff modes rule the phonons' mean energy, so the Huang–Rhys factor is a lower bound. This hybrid's light wasn't checked against measurement.", "The levels on the other sites are only for information, and are from r²SCAN's energies in the first supercell, counted from HSE06's valence-band top. On N2 it costs 0.65 eV more in mid-gap, and has (+3/+2) at 1.37 eV; (+2/+1) at 1.64 eV; (+1/0) at 3.47 eV. On N1 it costs 0.79 eV more in mid-gap, and has (+3/+2) at 0.69 eV; (+2/+1) at 1.21 eV; (+1/0) at 2.88 eV; (0/−2) at 3.54 eV. Another site is within 0.1 eV of the cheapest somewhere in the gap, and its donor and acceptor levels may differ from the reported site's by over 0.25 eV, so the real crystal may have both sites' levels.", "The study in r²SCAN has these doubts, which the hybrid hasn't tested. A separate search, for the crystal's doping limits, found this defect lower in the first supercell, with a formation energy at the valence-band top of −4.39 eV at a charge of +3, though perhaps on another site. So a stable charge or a level may be missing or wrong here."]}, "run_times": {"this_property": ["Our DFT code, r²SCAN DFPT permittivity and Born charges with their ground state (8 atoms, 96 k-points, further k-points of its own for the field's response): 7 s on 16 vCPUs (AMD EPYC).", "Our DFT code, RPA@r²SCAN dielectric matrix at one q-point with its ground state (8 atoms, 6 k-points, 877 empty bands, 150 eV screening cutoff): 14 s on 4 vCPUs (AMD EPYC).", "Our DFT code, DD-RSH-CAM single point (8 atoms, 108 k-points): 27 s on 16 vCPUs (AMD EPYC).", "Our DFT code, DD-RSH-CAM's screened stand-in single point with band energies (8 atoms, 108 k-points, bands at 3 k-points): 41 s on 16 vCPUs (AMD EPYC).", "Our DFT code, r²SCAN single point (8 atoms, 96 k-points): 4 s on 4 vCPUs (AMD EPYC).", "Our DFT code, HSE06 single point with band energies (8 atoms, 108 k-points, bands at 3 k-points): 39 s on 16 vCPUs (AMD EPYC).", "Our DFT code, r²SCAN single point with band energies (8 atoms, 225 k-points, bands at 4 k-points): 8 s on 4 vCPUs (AMD EPYC).", "Our DFT code, r²SCAN DFPT Γ-point phonons, permittivity and Born charges with their ground state (8 atoms, 96 k-points, further k-points of its own for the field's response): 10 s on 16 vCPUs (AMD EPYC).", "pydefect, finite-size charge corrections, 73 runs: 2 to 4 s each on 4 vCPUs, summing to 3.4 min.", "Its runs, timed or not, include those on the perfect crystal, and the semilocal search for the defect's structures."]}}